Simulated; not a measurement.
{"material": "amorphous Si₉₁B₉ oxide", "nominal_atomic_percent": {"B": 3.05, "O": 66.16, "Si": 30.8}, "how_its_cells_were_made": "The learned potential PET-MAD-S 1.6 cooled 6 melts of about 100 atoms (starting temperature 4500 K) at 120 K/ps, with its pressure corrected to DFT's, to 45% of their starting temperature, and then to 300 K in a few ps. VASP, in r²SCAN+rVV10 without spin, then relaxed each glass's atoms and volume at 0 K. Springs kept the hot anions from pairing. So fast a quench leaves more disorder than a real glass has, and the composition may really crystallise or unmix.", "cell": "Number 5 of 6. One cell's values scatter about the glass's.", "atoms_in_the_cell": {"B": 4, "O": 66, "Si": 30}, "structure": {"method": "A learned potential's quench, last relaxed in r²SCAN+rVV10 by our DFT code.", "cubic_cell_side_angstrom": 11.601, "positions_angstrom": {"B": [[2.45, 3.46, 6.2], [11.41, 2.84, 8.33], [6.54, 5.04, 0.43], [3.51, 8.52, 5.33]], "O": [[2.74, 4.63, 5.56], [6.1, 5.37, 1.69], [8.52, 10.76, 2.07], [4.17, 9.25, 4.4], [3.27, 7.18, 5.14], [0.66, 0.17, 6.48], [7.04, 3.94, 3.69], [2.92, 0.76, 5.75], [6.71, 6.48, 8.23], [10.48, 6.18, 0.07], [7.27, 1.31, 7.31], [7.99, 1.51, 3.18], [9.97, 9.83, 10.65], [8.57, 7.94, 0.37], [1.97, 7.33, 8.07], [4.51, 7.78, 8.18], [6.44, 9.52, 3.25], [11.02, 10.65, 3.68], [1.41, 1.89, 11.38], [8.5, 10.28, 4.61], [0.98, 3.06, 9.03], [10.38, 1.09, 2.2], [10.6, 3.85, 7.87], [10.28, 10.69, 8.14], [10.56, 9.09, 5.69], [9.72, 6.69, 4.76], [2.76, 11.28, 11.07], [9.89, 0.2, 5.89], [5.57, 2.21, 2.44], [6.12, 1.91, 5.05], [5.61, 2.88, 8.98], [3.38, 1.26, 1.41], [2.9, 9.65, 9.03], [11.26, 6.85, 6.91], [1.29, 2.77, 5.86], [4.76, 5.32, 3.96], [10.92, 1.58, 8.16], [1.03, 4.45, 11.27], [8.21, 8.27, 9.44], [7.79, 5.45, 11.59], [8.27, 1.1, 0.52], [3.34, 3.37, 10.33], [10.18, 4.04, 10.35], [7.03, 0.92, 9.88], [9.09, 5.97, 2.21], [5.75, 0.31, 0.6], [1.06, 11.56, 1.59], [4.94, 5.72, 6.54], [0.21, 5.97, 9.39], [9.05, 5.77, 8.78], [2.65, 0.64, 8.54], [3.08, 9.15, 6.46], [0.66, 10.86, 9.72], [11.39, 8.48, 8.96], [4.92, 0.77, 7.3], [6.0, 10.98, 5.44], [7.45, 10.24, 11.11], [3.29, 2.89, 7.14], [8.73, 7.67, 6.98], [7.16, 6.48, 3.91], [4.75, 11.44, 3.09], [0.91, 1.12, 3.91], [5.72, 4.3, 11.21], [8.8, 8.34, 2.98], [8.17, 3.19, 8.87], [4.52, 5.32, 9.11]], "Si": [[0.39, 7.14, 8.32], [7.12, 0.22, 11.33], [3.41, 1.25, 7.24], [10.08, 7.58, 6.07], [9.41, 4.21, 8.93], [10.97, 9.96, 9.4], [6.24, 5.29, 3.3], [2.26, 11.02, 9.56], [6.13, 0.81, 6.23], [4.87, 0.88, 1.85], [5.15, 6.31, 8.02], [8.53, 9.08, 10.81], [6.69, 2.37, 3.61], [8.18, 7.07, 8.37], [3.92, 5.71, 5.29], [7.01, 2.07, 8.75], [8.7, 6.83, 3.52], [0.05, 0.28, 2.82], [10.05, 10.45, 4.98], [5.32, 10.33, 4.1], [8.97, 6.39, 0.64], [1.39, 1.18, 5.44], [1.73, 3.2, 10.48], [4.8, 3.95, 9.92], [3.08, 8.48, 7.94], [11.3, 5.18, 10.7], [8.02, 9.72, 3.19], [8.81, 0.76, 2.0], [2.13, 0.68, 0.58], [10.81, 0.3, 7.22]]}}, "density": {"method": "The volume that VASP's r²SCAN+rVV10 gave after the learned potential's quench.", "known_error": "It was 4% from the measured density (root mean square) in 45 oxide glasses and dense films.", "caution": "Some of these results are doubtful; see the notes after them.", "g_per_cm3": 2.07, "notes_on_the_results": {"caution": ["In this cell, 11% of the volume lies over 2.2 Å from any atom, where another cell of this glass has 5%. Such holes can put the density, the conductivity and the dielectric constants far under a dense film's."]}}, "thermal_conductivity": {"method": "Calculated by the harmonic theory of Allen and Feldman, in r²SCAN+rVV10 without spin, by our plane-wave PAW DFT code. That relaxed the cell's atoms again at its volume, to 0.003 eV/Å, and found its force constants by perturbation theory, at 500 eV and Γ. They were interpolated to 4×4×4 wavevectors, with the long-ranged forces of the Born charges. A mode's diffusivity sums its couplings to the others by the heat flux, and we gave that sum's delta function a Gaussian's standard deviation of 1.5 meV, which is four spacings of the lower half of the modes. The modes have Bose–Einstein statistics, and the structure is frozen at every temperature. Anharmonicity, the long free paths of sound waves, any electrons' heat and a film's interfaces are left out.", "known_error": "It usually reads low, and it failed its check on films. For about 55 bulk oxide glasses at room temperature, it gave a median 0.8 of the measured value, and 0.65 to 1.1 for eight in ten. About a quarter of those were measured as diffusivities, which we multiplied by our own heat capacities. For 19 oxide and nitride films the median was 0.8 too, but that range was 0.5 to 1.6, and it predicted the changes between one laboratory's films no better than assuming none. In–Zn and In–Ga–Zn oxides read 0.45 to 0.75, and no oxide of Hf or Zr could be checked. Other temperatures are nearly unchecked, and the cold values can be much lower still, as Si₃N₄'s was at 100 K.", "at_300_k_w_per_m_k": 0.91, "along_x_y_and_z_at_300_k_w_per_m_k": [0.923, 0.905, 0.902], "by_temperature_w_per_m_k": {"100 K": 0.452, "150 K": 0.63, "200 K": 0.753, "250 K": 0.843, "300 K": 0.91, "400 K": 1.0, "500 K": 1.06, "600 K": 1.1}}, "dielectric_response": {"method": "Perturbation theory in r²SCAN+rVV10 by our DFT code, on a shifted 2×2×2 mesh, with the ions' part from the harmonic modes at Γ. One soft mode can dominate that part in a cell.", "known_error": "These weren't themselves checked against measurements. In 356 oxide cells both constants were a median 2% above those of a method in VASP, whose static constant erred by about 25% against measured oxides. That one was 1.6 to 1.8 times too high for five of nine films with much La or Zr, and only 0.4 to 0.6 of the four highest measured constants, those of Nb₂O₅, SrTa₂O₆, LaLuO₃ and a bismuth borate.", "electronic_dielectric_constant": 2.07, "static_dielectric_constant": 3.61, "mean_born_charges_e": {"B": 2.26, "O": -1.6, "Si": 3.22}}, "run_times": ["r²SCAN+rVV10 relaxation, perturbation theory with a field and Allen–Feldman sums in our DFT code (100 atoms): 829 s on 16 vCPUs (AMD EPYC)."]}